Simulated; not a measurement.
{"fragment": "CH3C(CH2)CH2", "formula": "C4H7", "face": "Al₃Ta(110)", "about": "Part of a network of reactions for the thermal atomic layer deposition of Al3Ta on itself. The slab was cut from the crystal at rev-vdW-DF2's lattice (a = 3.846, c = 8.550 Å), and is 8.1 Å thick, with its lowest 57% of atoms held and Al outermost. In rev-vdW-DF2 it had the lowest surface energy of 23 endings of 9 low-index faces that aren't polar, each in its smallest cell, at chemical potentials midway between those of the film's equilibria with its two neighbouring solids. In rev-vdW-DF2's tests of this slab with Cl, CO and an adatom, a finer k-mesh than the energies' moved an energy of adsorption by up to 0.01 eV (0.7%), a wider cell (where the site was the same) by 0.01 eV (0.6%), and more held layers by 0.04 eV (2.3%), where the percentages are of those energies' mean size.", "method": "Plane-wave PAW DFT. rev-vdW-DF2 made the structures and vibrations, from starts that learned potentials proposed, and r²SCAN+rVV10, optB88-vdW and RPBE are single points on those structures. optB88-vdW is close kin to rev-vdW-DF2, so their agreement shows little, and RPBE has no dispersion, so it binds large fragments too weakly. A star marks what is adsorbed. Each fragment is alone in its cell on a clean face, where a film that grows is crowded and rough. Energies are electronic, with no zero-point energy unless they say so. The slab is Al66Ta18, with its lowest 48 atoms held, in a cell of 1.40 nm² by 25 Å, with a dipole correction. Its k-mesh is 2×2 shifted for structures and 3×3 for energies, which are extrapolated from a Gaussian smearing of 0.2 eV. Each energy had a search for lower electronic states. rev-vdW-DF2's also tested for a magnet, and the other methods have spin only where it found one. Free molecules and solids were relaxed in rev-vdW-DF2 too, in cells and meshes of their own, and each method has one cutoff for them and the slab. Atoms count as bonded within 1.22 times the sum of their covalent radii plus 0.1 Å, and hollows of different stacking aren't told apart. Wavenumbers are with the slab held still, so by the reduced mass the stretch of a bond to one of its atoms is too low, by up to about half where that atom is much the lighter.", "search": "The learned potential PET-MAD relaxed 112 starts, which were made by docking it at random sites. It then tried 64 changes to the lowest. Another learned potential relaxed 144 more starts. DFT relaxed 2 of the proposed structures.", "known_errors": ["Against 9 binding energies of H, O and small molecules on Ru, Rh and Ir, derived from measurements, the mean absolute error was 0.33 eV (29% of the mean size) in rev-vdW-DF2, 0.49 (43%) in r²SCAN+rVV10, 0.33 (29%) in optB88-vdW and 0.29 (25%) in RPBE. In rev-vdW-DF2, all of them were too strong. RPBE's error is mostly that of NH₃ and two alkanes, which it binds too weakly or not at all. In rev-vdW-DF2, 7 differences between them of over 0.2 eV (0.61 on average) were 25% off, and 100% had the right sign. So rev-vdW-DF2 missed our pass mark (0.2 eV and 25%, with differences under 50% off and 85% right in sign). Trends between faces are barely tested. No measured case had a halogen, a precursor or a large ligand, or was on Mo or a compound.", "A random 75 early fragments were searched again, about three times as hard and from another seed. In rev-vdW-DF2 that found a state over 0.1 eV lower (3% of a mean formation energy) in 6 of them, by at most 0.8 eV. The larger ones among them had had about 50 to 65 starts on PET-MAD, where later ones have 112."], "formation_energy_eV": {"reaction": "4 CH4(g) → CH3C(CH2)CH2* + 4.5 H2(g)", "rev-vdW-DF2": 2.62, "r²SCAN+rVV10": 3.03, "optB88-vdW": 2.53, "RPBE": 3.74, "range": "1.21 eV, 41% of their mean size (0.50 eV without RPBE)", "signs": "agree"}, "in_rev-vdW-DF2": {"bonded": "C to 1 Al (×2)", "bonds_to_the_slab_Å": {"C1–Al(s)": [2.17], "C5–Al(s)": [2.17]}, "own_bonds_Å": {"C1–C4": 1.42, "C4–C5": 1.42, "C4–C8": 1.5}, "bader_charge_e": -0.83, "bader_charges_e": {"C1": -0.47, "C4": -0.02, "C5": -0.46, "C8": 0.01}, "work_function_eV": {"clean": 4.01, "with_it": 3.79}, "largest_move_of_a_slab_atom_Å": 0.19, "wavenumbers_cm-1": "69 77 122 144 146 296 297 413 414 549 696 751 779 835 899 976 984 1030 1035 1312 1337 1347 1410 1430 1443 1469 2921 2976 2993 3000 3008 3075 3080", "poses_and_their_eV_above_it_on_the_structures_mesh": [["C to 1 Al (×2)", 0.0], ["C to 1 Al (×2)", 0.03]], "structure_Å": "C1 0.00 0.00 2.33; H2 0.88 0.52 2.73; H3 0.03 -1.09 2.43; C4 -1.25 0.63 2.56; C5 -2.49 -0.01 2.34; H6 -3.38 0.49 2.73; H7 -2.51 -1.11 2.42; C8 -1.26 2.08 2.94; H9 -2.16 2.60 2.59; H10 -0.37 2.61 2.56; H11 -1.24 2.16 4.04; Al(s) 0.14 0.20 0.18; Al(s) -2.64 0.19 0.18"}, "run_times": ["a search for a fragment's poses with the learned potential PET-MAD (95 atoms): 517 s on 16 vCPUs (AMD EPYC).", "relaxations with a learned potential, and not DFT (95 atoms): 21 s on one shared H100.", "rev-vdW-DF2 relaxation of a slab, 3 runs (84 to 95 atoms): 35 to 341 s each on 16 vCPUs (AMD EPYC, Intel Xeon).", "rev-vdW-DF2 single point on a slab, with a search for lower electronic states, 3 runs (84 to 95 atoms): 18 to 542 s each on 16 vCPUs (AMD EPYC, Intel Xeon).", "r²SCAN+rVV10 single point on a slab, with a search for lower electronic states, 2 runs (84 to 95 atoms): 105 to 126 s each on 16 vCPUs (AMD EPYC).", "optB88-vdW single point on a slab, with a search for lower electronic states, 2 runs (84 to 95 atoms): 29 to 171 s each on 16 vCPUs (AMD EPYC, Intel Xeon).", "RPBE single point on a slab, with a search for lower electronic states, 2 runs (84 to 95 atoms): 28 to 162 s each on 16 vCPUs (AMD EPYC, Intel Xeon).", "rev-vdW-DF2 force constants of an adsorbate by finite differences in the DFT code, 2 runs (95 atoms): 967 to 1,854 s each on 16 vCPUs (Intel Xeon)."]}